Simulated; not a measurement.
{"formula": "ZrFe2SiC", "space_group": "Cmcm", "property": "magnetic moments under pressure", "method": {"name": "r²SCAN, from cells of slightly less and more volume with the shape and atoms relaxed, at 0 K", "program": "dft", "known_error": "In our tests of r²SCAN on three strongly magnetic metals, the net moment's fall with pressure was within 12% of the measured one in two of them, but three times too small in YFe₂, and in 29 crystals whose d ln m/d ln V was 1 or more, another meta-GGA found no magnetic order in half, and typically differed by a factor of two in the rest."}, "notes": ["The remaining notes are on the crystal's structure and ground state.", "r²SCAN puts the magnetic metals Cr, Fe and Co too low in energy beside many of their compounds, so one that has been made can seem unstable, most of all where that element is among its competing phases.", "r²SCAN can give a metal moments that are too large, or that the real one lacks, and can choose the wrong order."], "structure": {"cell": {"a": 3.41, "b": 10.677, "c": 6.883}, "sites": [["Zr", "4c", 0, 0.4622, 0.25], ["Fe", "8f", 0, 0.1649, 0.054], ["Si", "4c", 0, 0.738, 0.25], ["C", "4a", 0, 0, 0]], "relaxed_in": "r²SCAN", "starting_structure": "a calculated one, made by putting other elements into a structure from the Materials Project or the Crystallography Open Database and relaxing it with the learned potential PET-OMat"}, "values": {"log_moment_slope_with_log_volume": 1.81, "hydrostatic_bulk_modulus_GPa": 177}, "ground_state": {"method": "r²SCAN", "program": "dft", "energy_above_hull_meV_per_atom": 99, "magnetic_order": "antiferromagnetic"}, "notes_on_the_results": {"notes": ["With 2% less and more volume (steps of 0.02 in ln V), and the shape and atoms relaxed, in the same magnetic order, the pressure changes by +3.70 and −3.40 GPa, which is a bulk modulus of 177 GPa. Each 1% of volume changes a by 0.33%, b by 0.36% and c by 0.31%.", "The integral of the spin density's size, which is 0.91 μB per atom, changes by −3.70% when squeezed and by +3.53% when stretched, so d ln m/d ln V is 1.81."]}, "run_times": {"this_property": ["r²SCAN relaxation in a fixed cell, 6 runs (20 atoms, 384 k-points, spin-polarised): from 38 s (2 steps) to 2.5 min (4 steps) on 16 vCPUs, summing to 7.6 min."]}}